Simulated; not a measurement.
{"formula": "NbTe2", "space_group": "P6_3/mmc", "property": "a calculation that gave no result", "of": {"calculation": "magnetocrystalline anisotropy", "settings": {"functional": "r2SCAN", "self-consistent": false}}, "method": {"name": "magnetocrystalline anisotropy, for the crystal as relaxed in r²SCAN+rVV10", "program": "dft"}, "notes": ["The remaining notes are on the crystal's structure and ground state.", "r²SCAN+rVV10 can give a metal moments that are too large, or that the real one lacks, and can choose the wrong order."], "caution": "The crystal's structure or ground state is in some doubt; see the notes after the results.", "structure": {"cell": {"a": 3.701, "c": 27.557}, "sites": [["Nb", "2a", 0, 0, 0], ["Nb", "2b", 0, 0, 0.25], ["Te", "4f", "1/3", "2/3", 0.0657], ["Te", "4f", "1/3", "2/3", 0.6841]], "relaxed_in": "r²SCAN+rVV10", "starting_structure": "a guess, made by putting other elements into another crystal's structure, and relaxing or resizing it with learned potentials"}, "ground_state": {"method": "r²SCAN+rVV10", "program": "dft", "energy_above_hull_meV_per_atom": 16, "magnetic_order": "antiferromagnetic", "kind_of_order_is_decided_in_this_method": false}, "notes_on_the_results": {"notes": ["The anisotropy is not settled, since the spins' response to spin–orbit coupling could not be solved.", "The remaining notes are on the crystal's structure and ground state.", "The crystal lies 16 meV per atom above another structure of this formula, a measured one (COD 2310357) in space group C2/m.", "The magnetic order is undecided, since the lowest states are too close to rank with confidence.", "A further run with spin–orbit coupling ended with markedly other moments than the ground state's, which may or may not be the coupling's doing."]}, "run_times": {"this_calculation": ["r²SCAN single point with force-theorem magnetic anisotropy, stopped by an error (12 atoms, 200 k-points, spin-polarised): 2.1 min on 16 vCPUs (AMD EPYC)."]}}